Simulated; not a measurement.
{"formula": "Sr4Pt4Si", "space_group": "P4_2/n", "property": "plasma frequency and Fermi velocity", "method": {"name": "r²SCAN", "program": "The DFT code and BoltzTraP2 26.3.1", "known_error": "In our tests on 28 metals, its plasma frequencies missed the measured ones by 13% in the median and were mostly too high, most of all in the magnets Fe and FeSn, at 1.7 and 2.6 times the measured."}, "notes": ["BoltzTraP2 interpolated the bands from 1254 irreducible k-points. The sums over the Fermi surface are at 300 K, without spin–orbit coupling. The plasma frequency is Drude's, unscreened. All electrons are taken to have one mean free path λ, which isn't calculated. Correlations that make electrons heavier are left out."], "values": {"plasma_frequency_eV": 2.57, "rms_fermi_velocity_1e5_m_per_s": 3.79, "resistivity_times_mean_free_path_1e-16_ohm_m2": 30.6, "lowest_plasma_frequency_eV": 2.51, "highest_plasma_frequency_eV": 2.6, "resistivity_times_mean_free_path_along_best_axis_1e-16_ohm_m2": 29.9, "resistivity_times_mean_free_path_along_worst_axis_1e-16_ohm_m2": 32.2}, "structure": {"origin_choice": 2, "cell": {"a": 8.726, "c": 6.146}, "sites": [["Sr", "8g", 0.0366, 0.6828, 0.1087], ["Pt", "8g", 0.0353, 0.3665, 0.4022], ["Si", "2a", 0.25, 0.25, 0.25]], "relaxed_in": "r²SCAN", "starting_structure": "a calculated one from the Alexandria database"}, "ground_state": {"method": "r²SCAN", "program": "dft", "energy_above_hull_meV_per_atom": 64, "magnetic_order": "none"}, "notes_on_the_results": {"notes": ["The plasma frequency is 2.60 eV in the ab plane and 2.51 along c, with a root mean square of 2.57. On their own k-mesh, these sums have 0.46 states per eV and atom at the Fermi level.", "The resistivity times λ is 29.9 × 10⁻¹⁶ Ω m² in the ab plane and 32.2 along c, with a harmonic mean of 30.6."]}, "run_times": {"this_property": ["r²SCAN single point with band energies, 10 runs (18 atoms, 128 k-points): from 17 s (bands at 30 k-points) to 1.8 min (bands at 627 k-points) on 16 vCPUs (Intel Xeon), summing to 10 min.", "BoltzTraP2, band interpolation and Boltzmann transport, 5 runs (18 atoms, 7 bands): from 2 s (30 irreducible k-points) to 7 s (1,254 irreducible k-points) on 4 vCPUs (AMD EPYC), summing to 15 s.", "Together these used 2.7 vCPU-hours."]}}